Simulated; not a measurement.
{"formula": "NiPt8Cu2", "space_group": "C2/m", "property": "Bader charges", "method": {"name": "r²SCAN, with Bader's analysis of the density", "program": "our DFT code", "known_error": "In our tests on over 100 crystals, our DFT code's and VASP's mean charges of an element differed by 0.01 e in the median, and by about 0.3 e at most, in perchlorates, where our DFT code's match a calculation with all the electrons."}, "notes": ["Sites are numbered by element in the order of the structure's list, and are given only where an element's atoms differ by 0.05 e or more.", "A Bader charge is not an oxidation state: in a salt it's usually smaller, and in an alloy it also counts how the atoms share the space.", "Our own script averages the atoms' charges, and gives any maximum of the density on a bond between two like atoms of a non-metal or metalloid to those atoms.", "Electrons between the atoms, as in an electride, count as an atom's unless the density has a maximum there.", "The values leave out spin–orbit coupling.", "The remaining notes are on the crystal's structure and ground state.", "r²SCAN can give a metal moments that are too large, or that the real one lacks, and can choose the wrong order."], "caution": "The crystal's structure or ground state is in some doubt; see the notes after the results.", "values": {"mean_charges_e": {"Ni": 0.58, "Pt": -0.18, "Cu": 0.43}, "charges_of_unlike_sites_e": {"Pt1": -0.2, "Pt2": -0.18, "Pt3": -0.2, "Pt4": -0.14}, "mean_basin_volumes_Å3": {"Ni": 9.9, "Pt": 15.9, "Cu": 10.2}}, "structure": {"cell": {"a": 13.882, "b": 3.872, "c": 6.099, "beta": 105.66}, "sites": [["Ni", "2a", 0, 0, 0], ["Pt", "4i", 0.0942, 0, 0.4451], ["Pt", "4i", 0.182, 0, 0.9122], ["Pt", "4i", 0.3638, 0, 0.8155], ["Pt", "4i", 0.4521, 0, 0.2736], ["Cu", "4i", 0.2728, 0, 0.3668]], "relaxed_in": "r²SCAN", "starting_structure": "a calculated one from the Alexandria database"}, "ground_state": {"method": "r²SCAN", "program": "our DFT code", "energy_above_hull_meV_per_atom": 38, "magnetic_order": "ferromagnetic", "kind_of_order_is_decided_in_this_method": false}, "notes_on_the_results": {"notes": ["The remaining notes are on the crystal's structure and ground state.", "The magnetic order is undecided, since the lowest states are too close to rank with confidence."]}, "run_times": {"this_property": ["Our DFT code, r²SCAN single point with Bader charges (11 atoms, 588 k-points, spin-polarised): 1.7 min on 16 vCPUs (AMD EPYC)."]}}